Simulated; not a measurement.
{"formula": "BaSr2Zn6", "space_group": "P6/mmm", "property": "Bader charges", "method": {"name": "r²SCAN, with Bader's analysis of the density", "program": "our DFT code", "known_error": "In our tests on over 100 crystals, our DFT code's and VASP's mean charges of an element differed by 0.01 e in the median, and by about 0.3 e at most, in perchlorates, where our DFT code's match a calculation with all the electrons."}, "notes": ["A Bader charge is not an oxidation state: in a salt it's usually smaller, and in an alloy it also counts how the atoms share the space.", "Our own script averages the atoms' charges, and gives any maximum of the density on a bond between two like atoms of a non-metal or metalloid to those atoms.", "Electrons between the atoms, as in an electride, count as an atom's unless the density has a maximum there."], "structure": {"cell": {"a": 7.845, "c": 4.421}, "sites": [["Ba", "1a", 0, 0, 0], ["Sr", "2c", "1/3", "2/3", 0], ["Zn", "6k", 0.3377, 0, 0.5]], "relaxed_in": "r²SCAN", "starting_structure": "a calculated one from the Alexandria database"}, "values": {"mean_charges_e": {"Ba": 1.16, "Sr": 1.36, "Zn": -0.64}, "mean_basin_volumes_Å3": {"Ba": 28.6, "Sr": 21.4, "Zn": 27.4}}, "ground_state": {"method": "r²SCAN", "program": "our DFT code", "energy_above_hull_meV_per_atom": 13, "magnetic_order": "none"}, "run_times": {"this_property": ["Our DFT code, r²SCAN single point with Bader charges (9 atoms, 539 k-points): 22 s on 4 vCPUs (AMD EPYC)."]}}